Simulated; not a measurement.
{"formula": "Rb3KAs2O5", "space_group": "Cm", "property": "effective masses", "method": {"name": "r²SCAN without spin–orbit coupling or phonons, as the bare bands' conductivity masses, averaged over each edge's carriers at 300 K", "program": "The DFT code and BoltzTraP2 26.3.1", "known_error": "We have no test on bands as narrow as its holes', whose masses depend strongly on the functional, and whose real carriers often hop as small polarons, while in our tests the electrons' masses of 12 semiconductors were 8% off HSE06's."}, "notes": ["A carrier's mass is the harmonic mean over directions.", "The distance to the next band is the least at one k-point, among the states within 0.1 eV of the edge.", "Coordinates of k are in the reciprocal axes of the conventional cell.", "The remaining notes are on the crystal's structure and ground state.", "The gap in r²SCAN is typically 20 to 30% too narrow, by our tests."], "structure": {"cell": {"a": 9.635, "b": 6.475, "c": 7.505, "beta": 100.14}, "sites": [["Rb", "2a", 0, 0, 0], ["Rb", "2a", 0.0206, 0, 0.5188], ["Rb", "2a", 0.3353, 0, 0.3405], ["K", "2a", 0.6678, 0, 0.6449], ["As", "2a", 0.3724, 0, 0.8413], ["As", "2a", 0.6633, 0, 0.1877], ["O", "2a", 0.5634, 0, 0.9537], ["O", "4b", 0.094, 0.2911, 0.2863], ["O", "4b", 0.379, 0.2097, 0.7001]], "relaxed_in": "r²SCAN", "starting_structure": "a calculated one from the Open Quantum Materials Database"}, "values": {"electron_mass_mₑ": 1.8, "electron_masses_by_direction_mₑ": {"along [101]": 0.9, "along b": 3.8, "at 16° from [10−1]": 3.9}, "electron_density_of_states_mass_mₑ": 5.6, "effective_density_of_conduction_states_at_300_K_per_cm3": 3.4e+20, "conduction_bottom_at": "near k = (0.34, 0.29, −0.45)", "distance_to_the_next_conduction_band_eV": 0.33, "hole_mass_mₑ": 8.3, "hole_masses_by_direction_mₑ": {"at 16° from [10−1]": 6.5, "at 2° from [101]": 8.4, "along b": 11}, "hole_density_of_states_mass_mₑ": 8.8, "effective_density_of_valence_states_at_300_K_per_cm3": 6.6e+20, "valence_top_at": "Γ", "distance_to_the_next_valence_band_eV": 0.4}, "ground_state": {"method": "r²SCAN", "program": "dft", "energy_above_hull_meV_per_atom": 33, "magnetic_order": "none"}, "notes_on_the_results": {"notes": ["The conduction band comes within 0.02 eV of its bottom at Γ too."]}, "run_times": {"this_property": ["r²SCAN single point with band energies, 2 runs (11 atoms, 48 k-points): 11 s (bands at 1 k-point) and 19 s (bands at 72 k-points) on 4 vCPUs.", "r²SCAN single point with band energies, 4 runs (11 atoms, 48 k-points): from 11 s (bands at 280 k-points) to 20 s (bands at 320 k-points) on 16 vCPUs, summing to 54 s.", "BoltzTraP2, band interpolation and Boltzmann transport (11 atoms, 5 bands, 583 irreducible k-points): 6 s on 4 vCPUs (AMD EPYC).", "Together these used 17 vCPU-minutes."]}}